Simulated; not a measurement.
{"formula": "CaCl2", "space_group": "Pnnm", "property": "the formation energy and the cohesive energy", "method": {"name": "the RPA on formation and cohesion, starting from the crystal as relaxed in r²SCAN+rVV10", "program": "VASP 6.6.1", "as_run": ["VASP calculated the energy by the RPA, with exact exchange, on r²SCAN's orbitals, for the structure that r²SCAN+rVV10 relaxed, and moved no atom."], "by_quantity": ["formation energy, cohesive energy: RPA"], "in_general": "Exact exchange plus correlation in the random-phase approximation (RPA), on r²SCAN's orbitals, for the relaxed crystal, its elements and most free atoms, without vibrations. It takes metals and magnets. In our tests it missed 41 measured formation enthalpies by 0.05 eV per atom on average, and r²SCAN by 0.07. Twelve light insulators' cohesive energies were 0.1 to 0.4 eV per atom below the measurements in Goldzak et al. (2022). VASP gives the exchange and correlation energies. In a second check, our DFT code repeats them for the crystal and most elements, but no free atom. Our own scripts combine and extrapolate runs with several cutoffs, k-meshes, boxes and frozen cores.", "caveats": ["The error is judged from the changes with the k-mesh and from tests against a second program. The cohesive energy's error also has an allowance for the free atoms, which is largest, and partly a guess, for an open d shell. Both errors leave out the RPA's own error.", "The RPA's orbitals, r²SCAN's and not PBEsol's, were chosen here partly because they matched measured energies and volumes slightly better, in tests that may have included this crystal."]}, "notes": ["VASP calculated the energy by the RPA, with exact exchange, on r²SCAN's orbitals, for the structure that r²SCAN+rVV10 relaxed, and moved no atom.", "The error is judged from the changes with the k-mesh and from tests against a second program. The cohesive energy's error also has an allowance for the free atoms, which is largest, and partly a guess, for an open d shell. Both errors leave out the RPA's own error. Between two forms of one formula the elements cancel, which usually leaves an error of 0.01 to 0.025 eV per atom. The calculations went as far as 36 k-points for CaCl₂."], "values": {"formation_energy_by_the_RPA_in_eV_per_atom": -2.73, "cohesive_energy_by_the_RPA_in_eV_per_atom": 4.02}, "structure": {"cell": {"a": 6.16, "b": 6.463, "c": 4.124}, "sites": [["Ca", "2a", 0, 0, 0], ["Cl", "4g", 0.2628, 0.3402, 0]], "relaxed_in": "r²SCAN+rVV10", "starting_structure": "a measured one from the Crystallography Open Database"}, "notes_on_the_results": {"notes": ["Formation energy by the RPA: −2.73 ± 0.03 eV per atom, from fcc Ca (space group Fm-3m) and Cl₂ molecules, whose energies were found beforehand. Solid Ca is as r²SCAN+rVV10 relaxed it.", "r²SCAN+rVV10 itself gives a formation energy of −2.799 eV per atom.", "Cohesive energy by the RPA: 4.02 ± 0.05 eV per atom, from free atoms, without zero-point motion. For comparison, it gives 1.56 for fcc Ca and 1.16 for Cl₂ molecules, in eV per atom.", "r²SCAN+rVV10 itself gives a cohesive energy of 4.41 eV per atom. On the same structure as the RPA, exact exchange alone gives 3.3 eV per atom."], "on_the_method": {"uncertainty_of_the_calculation": {"formation energy": "0.03 eV per atom", "cohesive energy": "0.05 eV per atom"}}}, "run_times": {"this_calculation": ["Choice of k-meshes: 1 s on 4 vCPUs (Intel Xeon).", "VASP, r²SCAN ground state, 4 runs (6 atoms): from 8 s (2×2×2 k-mesh) to 63 s (432 k-points) on 16 vCPUs, summing to 90 s.", "VASP, RPA@r²SCAN total energy with its ground state (6 atoms, 2×2×2 k-mesh, 400 eV cutoff, all bands, 267 eV response cutoff): 22 min on 32 vCPUs (Intel Xeon).", "VASP, RPA@r²SCAN total energy at reduced cutoffs with its ground state, 2 runs (6 atoms, 320 eV cutoff, bands to 220 eV, 150 eV response cutoff): 3.3 min (2×2×2 k-mesh) and 8.4 min (16 k-points) on 16 vCPUs (AMD EPYC).", "VASP, RPA@r²SCAN total energy at reduced cutoffs with its ground state (6 atoms, 36 k-points, 320 eV cutoff, bands to 220 eV, 150 eV response cutoff): 12 min on 32 vCPUs (AMD EPYC).", "Together these used 22 vCPU-hours."]}}